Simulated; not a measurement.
{"formula": "YbSn3", "space_group": "Pm-3m", "property": "plasma frequency and Fermi velocity", "method": {"name": "r²SCAN", "program": "The DFT code and BoltzTraP2 26.3.1", "known_error": "In our tests on 28 metals, its plasma frequencies missed the measured ones by 13% in the median and were mostly too high, most of all in the magnets Fe and FeSn, at 1.7 and 2.6 times the measured."}, "notes": ["BoltzTraP2 interpolated the bands from 8990 irreducible k-points. The sums over the Fermi surface are at 300 K, without spin–orbit coupling. The plasma frequency is Drude's, unscreened. All electrons are taken to have one mean free path λ, which isn't calculated. Correlations that make electrons heavier are left out.", "The remaining notes are on the crystal's structure and ground state.", "r²SCAN binds trivalent Yb too weakly, by about 0.6 eV for each Yb atom beyond its usual error, and divalent YbCl₂ by 0.4, in our tests against measurement. It also puts Yb's filled 4f levels too high, which narrows the gap of a compound of divalent Yb or closes it."], "caution": "The crystal's structure or ground state is in some doubt; see the notes after the results.", "values": {"plasma_frequency_eV": 4.8, "rms_fermi_velocity_1e5_m_per_s": 8.33, "resistivity_times_mean_free_path_1e-16_ohm_m2": 19.1}, "structure": {"cell": {"a": 4.683}, "sites": [["Yb", "1a", 0, 0, 0], ["Sn", "3c", 0, 0.5, 0.5]], "relaxed_in": "r²SCAN", "starting_structure": "a measured one from the Crystallography Open Database"}, "ground_state": {"method": "r²SCAN", "program": "dft", "energy_above_hull_meV_per_atom": 0, "magnetic_order": "none"}, "notes_on_the_results": {"notes": ["The remaining notes are on the crystal's structure and ground state.", "Learned potentials relaxed some other structures of this formula and put them higher, and DFT didn't calculate them, so one may still be lower.", "Spin–orbit coupling takes the ground state's density of states at the Fermi level from 0.30 to 0.38 per eV per atom."]}, "run_times": {"this_property": ["r²SCAN single point with band energies, 10 runs (4 atoms, 500 k-points): from 7 s (bands at 40 k-points) to 26 s (bands at 320 k-points) on 4 vCPUs, summing to 2.6 min.", "r²SCAN single point with band energies, 7 runs (4 atoms, 500 k-points): from 14 s (bands at 1,240 k-points) to 43 s (bands at 2,248 k-points) on 16 vCPUs, summing to 2.7 min.", "BoltzTraP2, band interpolation and Boltzmann transport, 5 runs (4 atoms, 4 bands): from 10 s (40 irreducible k-points) to 27 s (1,240 irreducible k-points) on 4 vCPUs (AMD EPYC), summing to 81 s.", "BoltzTraP2, band interpolation and Boltzmann transport, 2 runs (4 atoms, 4 bands): 2.1 min (3,311 irreducible k-points) and 17 min (8,990 irreducible k-points) on 32 vCPUs.", "Together these used 11 vCPU-hours."]}}